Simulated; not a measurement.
{"formula": "La2O2(O2)", "space_group": "C2/m", "property": "point defect", "of": {"defect": "O vacancy", "site": ["O", "4i", 0.1533, 0, 0.8614]}, "method": {"name": "DD-RSH-CAM supercell at one k-point, with the atoms held where r²SCAN left them after a search in PBEsol, and corrected for its size", "program": "VASP 6.6.1, with our DFT code for the band gap and the permittivities, and pydefect 0.10.1 for the correction", "known_error": "Seven anion vacancies' levels were 0.2 eV from measured ones on average."}, "notes": ["In our tests on nine oxides of Zn, Cd or main-group metals, DD-RSH-CAM's gap was always wider than the measured one, by 0.7 eV on average. So this gap may be too wide, and levels may lie nearer one edge or both than is given.", "The remaining notes are on the crystal's structure and ground state.", "The gap in r²SCAN is typically 20 to 30% too narrow, by our tests."], "caution": "Some of these results are doubtful; see the notes after them.", "structure": {"cell": {"a": 6.811, "b": 4.126, "c": 6.684, "beta": 97.84}, "sites": [["La", "4i", 0.2009, 0, 0.2312], ["O", "4i", 0.1533, 0, 0.8614], ["O", "4i", 0.4271, 0, 0.5728]], "relaxed_in": "r²SCAN", "starting_structure": "a calculated one from the Open Quantum Materials Database"}, "values": {"host_band_gap_eV": 6.66, "stable_charges": null, "transition_levels": [{"charges": "+2/0", "above_valence_band_eV": null, "below_conduction_band_eV": null}, {"charges": "0/-2", "above_valence_band_eV": 3.36, "below_conduction_band_eV": 3.31}]}, "ground_state": {"method": "r²SCAN", "program": "our DFT code", "energy_above_hull_meV_per_atom": 0, "magnetic_order": "none"}, "notes_on_the_results": {"notes": ["Charges from +2 to −2 were calculated, in a supercell of 54 atoms whose images lie 9.8 Å apart. There, at one mean-value k-point, away from Γ, VASP relaxed 14 defect structures with PBEsol, and then, with r²SCAN, the best at each charge that the defect held. A relaxation stops, often at its first step in the second functional, once it is predicted to gain under 4 meV more in the first or 8 meV in the second, and that gain is counted. One that runs out of steps may have up to 50 meV left. The size correction (after Kumagai and Oba) uses a static permittivity of 14.8 to 16.6 by axis. Of two sites it is on the one that is lowest at a charge of 0, by 0.01 eV in PBEsol. Its other charges were started only there, and on another site its levels may differ.", "VASP then ran DD-RSH-CAM on five of the defect's structures and on the perfect cell, with the atoms held. Those are the states that were stable in r²SCAN or might become so, and the hybrid hasn't tested any other charge. The valence-band top is the perfect cell's highest level, moved by r²SCAN's step from its k-point to the true top, and the gap of 6.7 eV is DD-RSH-CAM's by our DFT code. DD-RSH-CAM's share of exact exchange falls from 100% at short range to 24% at long range, which is the inverse of the crystal's electronic permittivity, and is half way between at 0.3 Å.", "The study in r²SCAN has these doubts. At a charge of +2, but for the move of the valence-band top to HSE06's, holes are bound hardly more deeply than in the perfect crystal, if at all, and may lie on the host. So that charge isn't counted. Whether a charge more positive than 0 is stable isn't known, since that turns on an energy that this method can't give. The hybrid ran only on its structures, so a level beside a charge of +2 isn't settled here either.", "As the Fermi level rises through the gap, the defect's charge seems to go from +2 to 0, then −2. (+2/0) isn't settled, and came out 1.62 eV above the valence-band top and 5.04 eV below the conduction-band bottom. It takes more than one electron at once (negative U), and there the charge +1 lies 0.86 eV higher. (0/−2) lies 3.36 eV above the valence-band top and 3.31 eV below the conduction-band bottom. It takes more than one electron at once, but there the charge −1 lies 0.05 eV higher, so near that a negative U isn't shown.", "Counting from the valence-band top, the study from r²SCAN's energies, in HSE06's gap of 5.3 eV, has (+2/0) at 0.52 eV; (0/−1) at 2.19 eV; (−1/−2) at 2.24 eV. That puts (+2/0) 4.76 eV, (0/−1) 3.08 eV and (−1/−2) 3.04 eV below HSE06's conduction-band bottom. Not all of that study's levels are settled.", "At a charge of 0, one O atom nearby moves 2.8 Å, into the empty site (so that the vacancy is then on that atom's site), and then has 4 La at 2.41 to 2.50 Å. At a charge of −2, one O atom nearby moves 2.8 Å, into the empty site (so that the vacancy is then on that atom's site), and then has 4 La at 2.42 to 2.47 Å and 1 O at 2.93 Å. At a charge of +2, its 4 nearest La (at first 2.41 to 2.45 Å away) move about 0.2 Å outwards, and its nearest O (at first 2.86 Å away) moves about 0.15 Å inwards.", "At a charge of −2, DD-RSH-CAM leaves a force of 1.2 eV/Å, net of any in the perfect cell, on an atom, so that state might gain up to some tenths of an eV by relaxing.", "Much of the conduction-band bottom lies on La, whose 4f levels r²SCAN misplaces, so the defect's levels are less sure than usual.", "At a charge of 0 and −2 the vacancy has moved from the site that is named to a neighbouring one, which may be of another kind. Only the nearest neighbours are listed, so longer bonds may be left out."]}, "run_times": {"this_property": ["Our DFT code, r²SCAN DFPT permittivity and Born charges with their ground state (6 atoms, 108 k-points, further k-points of its own for the field's response): 6 s on 16 vCPUs (AMD EPYC).", "Our DFT code, RPA@r²SCAN dielectric matrix at one q-point with its ground state (6 atoms, 4 k-points, 835 empty bands, 150 eV screening cutoff): 6 s on 4 vCPUs (AMD EPYC).", "Our DFT code, DD-RSH-CAM single point (6 atoms, 64 k-points): 12 s on 16 vCPUs (AMD EPYC).", "Our DFT code, DD-RSH-CAM's screened stand-in single point with band energies (6 atoms, 64 k-points, bands at 7 k-points): 48 s on 16 vCPUs (AMD EPYC).", "Our DFT code, r²SCAN single point (6 atoms, 108 k-points): 2 s on 4 vCPUs (AMD EPYC 9R45).", "Our DFT code, HSE06 single point with band energies (6 atoms, 64 k-points, bands at 7 k-points): 46 s on 16 vCPUs (AMD EPYC).", "Our DFT code, r²SCAN single point with band energies (6 atoms, 243 k-points, bands at 4 k-points): 5 s on 4 vCPUs (AMD EPYC 9R45).", "Our DFT code, r²SCAN DFPT Γ-point phonons, permittivity and Born charges with their ground state (6 atoms, 108 k-points, further k-points of its own for the field's response): 23 s on 4 vCPUs (Intel Xeon 6975P-C).", "pydefect, finite-size charge corrections, 21 runs: 1 to 4 s each on 4 vCPUs (AMD EPYC), summing to 50 s.", "Its runs, timed or not, include those on the perfect crystal, and the semilocal search for the defect's structures."]}}